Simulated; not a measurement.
{"step": "ring-C6* → chain-C6*", "abbreviations": {"ring-C6": "a ring of bare carbon atoms, C6", "chain-C6": "a chain of bare carbon atoms, C6"}, "face": "NiSi₂(111)", "about": "Part of a survey of atoms and small clusters of C, B, Si and P, some with N or O, which a precursor or co-reactant might leave in the thermal atomic layer deposition of NiSi2 on itself. The slab was cut from the crystal at rev-vdW-DF2's lattice (a = 5.437 Å), and is 10.9 Å thick, with its lowest 50% of atoms held and Si outermost. In rev-vdW-DF2 it had the lowest surface energy of 18 endings of 9 low-index faces that aren't polar, each in its smallest cell, at chemical potentials midway between those of the film's equilibria with its two neighbouring solids. In rev-vdW-DF2's tests of this slab with Cl, CO and an adatom, a finer k-mesh than the energies' moved an energy of adsorption by up to 0.02 eV (2.5%), a wider cell (where the site was the same) by 0.009 eV (1.1%), and more held layers by 0.01 eV (1.2%), where the percentages are of those energies' mean size.", "method": "Plane-wave PAW DFT in our DFT code. rev-vdW-DF2 made the structures and vibrations, from starts that learned potentials proposed, and r²SCAN+rVV10, optB88-vdW and RPBE are single points on those structures. optB88-vdW is close kin to rev-vdW-DF2, so their agreement shows little, and RPBE has no dispersion, so it binds large fragments too weakly. A star marks what is adsorbed. Each fragment is alone in its cell on a clean face, where a film that grows is crowded and rough. Energies are electronic, with no zero-point energy unless they say so. The slab is Ni36Si72, with its lowest 54 atoms held, in a cell of 1.15 nm² by 27.5 Å, with a dipole correction. Its k-mesh is 2×2 shifted for structures and 3×3 shifted for energies, which are extrapolated from a Gaussian smearing of 0.2 eV. Each energy had a search for lower electronic states. rev-vdW-DF2's also tested for a magnet, and the other methods have spin only where it found one. Wavenumbers are with the slab held still, so by the reduced mass the stretch of a bond to one of its atoms is too low, by up to about half where that atom is much the lighter. Reactants and products are each at their lowest found, and apart, from runs that aren't among those timed here. Atoms count as bonded within 1.22 times the sum of their covalent radii plus 0.1 Å, and hollows of different stacking aren't told apart.", "search": "The learned potential PET-MAD began 18 scans and 40 guesses with the bonds half made, and refined the lowest, which it also tried at 24 other places. Another learned potential climbed from 32 copies of the lowest tops. DFT tried 4 of the lowest paths, and a lower one may exist. Moves between sites and conformers are taken to be faster than the step. One calculator jumped between all these structures, which is the likely cause of any warning on its trajectory's energy.", "known_errors": ["Against 15 barriers of small molecules on Ru, Rh, Ir and NiAl, derived from measurements (three are those of functionals that match molecular beams, one of them RPBE), the mean absolute error was 0.41 eV (46% of the mean size) in rev-vdW-DF2, 0.50 (55%) in r²SCAN+rVV10, 0.35 (39%) in optB88-vdW and 0.16 (18%) in RPBE. On average rev-vdW-DF2 put the 7 from the gas 0.56 eV (77%) too low, the 5 splittings on the surface 0.29 eV (31%) too low and the 3 recombinations 0.28 eV (22%) too high. In rev-vdW-DF2, 29 differences between them of over 0.2 eV (0.87 on average) were 58% off, and 86% had the right sign. So rev-vdW-DF2 missed our pass mark (0.2 eV and 25%, with differences under 50% off and 85% right in sign). RPBE met it. Trends between faces are barely tested. No measured case had a halogen, a precursor or a large ligand, or was on Mo or a silicide.", "No measured case had B, Si, P, a bare cluster or a C–C scission, and the error in an energy of formation grows with each atom.", "A random 162 steps were searched again on PET-MAD alone, about three times as hard and from another seed. In rev-vdW-DF2 its top was over 0.1 eV lower (about 14% of a typical barrier) in 24, and that much higher in 11. Only 10 of the lower ones were converged saddles that lead to the products, and those were at most 0.5 eV lower.", "As a test of the program alone, VASP made r²SCAN+rVV10 single points on the same structures for 1099 steps of smaller fragments without spin. Its barriers differed from our DFT code's by a mean 0.004 eV (0.6% of their mean size), and by at most 0.03."], "outcome": "The top is a saddle that was converged on DFT's forces, with a negative curvature along its mode. DFT relaxations from its two sides gave the structures before and after it. Those could stop at 0.05 eV/Å, so either may be a shelf and no true minimum.", "top_above_the_reactants_eV": {"rev-vdW-DF2": 0.62, "r²SCAN+rVV10": 0.54, "optB88-vdW": 0.65, "RPBE": 0.63, "range": "0.11 eV, 18% of their mean size (0.11 eV without RPBE)"}, "reaction_energy_eV": {"rev-vdW-DF2": -1.74, "r²SCAN+rVV10": -1.69, "optB88-vdW": -1.87, "RPBE": -1.53, "range": "0.34 eV, 20% of their mean size (0.18 eV without RPBE)", "signs": "agree"}, "rates": {"about": "By transition-state theory, at kT/h over the highest in free energy of the top and the two sides, with no tunnelling, diffusion or count of equivalent paths. Where two fragments meet, a constant is per site, and is to be multiplied by both coverages. The adsorbate's atoms vibrate harmonically on a rigid slab, with imaginary modes and those under 50 cm⁻¹ raised to that, which understates the entropy of what is loosely bound.", "°C": [200, 300, 400], "forward": {"rev-vdW-DF2_zero_point_change_to_the_top_eV": -0.07, "rev-vdW-DF2_prefactor_over_the_top_at_300_°C_per_s": "1.2e+13", "log10_rate_constant_per_s": {"rev-vdW-DF2": [7.1, 8.2, 9.0], "r²SCAN+rVV10": [8.0, 9.0, 9.6], "optB88-vdW": [6.8, 8.0, 8.8], "RPBE": [7.0, 8.1, 8.9], "range": [1.2, 1.0, 0.8], "range_without_RPBE": [1.2, 1.0, 0.8]}}, "backward": {"rev-vdW-DF2_zero_point_change_to_the_top_eV": -0.09, "rev-vdW-DF2_prefactor_over_the_top_at_300_°C_per_s": "8.7e+13", "log10_rate_constant_per_s": {"rev-vdW-DF2": [-10.3, -5.9, -2.9], "r²SCAN+rVV10": [-8.9, -4.8, -1.9], "optB88-vdW": [-12.0, -7.4, -4.1], "RPBE": [-8.3, -4.3, -1.5], "range": [3.7, 3.1, 2.6], "range_without_RPBE": [3.1, 2.6, 2.2]}}}, "in_rev-vdW-DF2": {"apart": {"ring-C6*": "C to 1 Ni and 1 Si; C to 2 Si; C to 1 Si (×2)", "chain-C6*": "C to 1 Ni and 2 Si (×2); C to 1 Ni and 1 Si; C to 1 Si (×3)"}, "along_the_path": {"before": {"eV_against_the_top_on_the_structures_mesh": -0.53, "parting_C4–C5_Å": 1.47, "bonded": "C to 1 Si (×5); C to 1 Ni and 1 Si"}, "top": {"eV_against_the_top_on_the_structures_mesh": 0.0, "parting_C4–C5_Å": 1.99, "bonded": "C to 1 Si (×5); C to 1 Ni and 1 Si"}, "after": {"eV_against_the_top_on_the_structures_mesh": -1.27, "parting_C4–C5_Å": 3.63, "bonded": "C to 1 Si (×3); C to 1 Ni; C to 1 Ni and 1 Si"}}, "at_the_top": {"bonds_to_the_slab_Å": {"C1–Si(s)": [1.99], "C2–Si(s)": [1.92], "C3–Si(s)": [2.14], "C4–Si(s)": [1.9], "C4–Ni(s)": [2.17], "C5–Si(s)": [1.87], "C6–Si(s)": [2.38]}, "own_bonds_Å": {"C1–C2": 1.44, "C2–C3": 1.37, "C3–C4": 1.34, "C1–C6": 1.38, "C5–C6": 1.31}, "bader_charge_e": -2.86, "bader_charges_e": {"C1": -0.48, "C2": -0.52, "C3": -0.3, "C4": -0.7, "C5": -0.63, "C6": -0.22}, "work_function_eV": {"clean": 4.74, "with_it": 5.0}, "d_band_centre_of_the_bonded_atoms_when_clean_eV": -2.67, "largest_move_of_a_slab_atom_Å": 0.55, "wavenumbers_cm-1": "420i 151 203 234 283 331 402 467 502 517 596 608 654 943 1109 1157 1478 1604", "structure_Å": "C1 0.00 0.00 1.70; C2 1.37 0.46 1.64; C3 2.42 -0.41 1.53; C4 2.64 -1.70 1.26; C5 0.81 -2.37 1.66; C6 0.01 -1.36 1.92; Si(s) -1.31 0.68 0.37; Si(s) 2.12 1.02 -0.03; Ni(s) 2.09 -1.37 -0.80; Si(s) 3.98 -2.52 0.18; Si(s) 0.20 -2.65 -0.08"}}, "doubts": ["Some of these results are doubtful; see the notes after them."], "notes_on_the_results": {"doubts": ["ring-C6* moves an atom of the slab by 1.34 Å, so it doesn't simply lie on the face as that was cut.", "chain-C6* moves an atom of the slab by 1.27 Å, so it doesn't simply lie on the face as that was cut."]}, "run_times": ["a search for a fragment's poses with the learned potential PET-MAD (114 atoms): 1,267 s on 16 vCPUs (Intel Xeon).", "a search for a step's saddles with the learned potential PET-MAD (114 atoms): 1,540 s on 16 vCPUs (Intel Xeon).", "rev-vdW-DF2 search for a saddle and its ends in our DFT code, with the learned potential PET-MAD choosing the steps, 2 runs (114 atoms): 476 to 1,756 s each on 16 vCPUs (AMD EPYC, Intel Xeon).", "rev-vdW-DF2 relaxation of a slab in our DFT code (108 atoms): 33 s on 16 vCPUs (AMD EPYC).", "rev-vdW-DF2 single point on a slab in our DFT code, with a search for lower electronic states, 3 runs (108 to 114 atoms): 26 to 305 s each on 16 vCPUs (AMD EPYC).", "r²SCAN+rVV10 single point on a slab in our DFT code, with a search for lower electronic states, 2 runs (108 to 114 atoms): 128 to 150 s each on 16 vCPUs (AMD EPYC).", "optB88-vdW single point on a slab in our DFT code, with a search for lower electronic states, 2 runs (108 to 114 atoms): 47 to 59 s each on 16 vCPUs (AMD EPYC).", "RPBE single point on a slab in our DFT code, with a search for lower electronic states, 2 runs (108 to 114 atoms): 45 to 88 s each on 16 vCPUs (AMD EPYC, Intel Xeon).", "searches for saddles and their ends with a learned potential, and not DFT (114 atoms): 6 s on one shared H100.", "rev-vdW-DF2 force constants of an adsorbate by finite differences in our DFT code (114 atoms): 1,274 s on 16 vCPUs (Intel Xeon)."]}